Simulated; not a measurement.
{"formula": "FeGaAl", "space_group": "Pmmm", "property": "optical response and colour of a metal", "method": {"name": "r²SCAN", "program": "dft", "known_error": "In our tests on 21 metals, its reflectance near 633 nm missed the measured one by 4 percentage points in the median, but by 19 to 28 in copper, TiN and AuAl₂, and in an earlier test by 38 in VN."}, "notes": ["The spectrum is that of independent particles, without local fields or spin–orbit coupling. The free electrons' damping isn't calculated, but taken as 0.1 eV. The transitions between bands are smeared by 0.1 eV, and their lifetimes, which would smooth peaks and dips, are left out.", "A reflectance is a flat surface's at normal incidence, and the colour is that of its mirror reflection in daylight. They and ε are means over polarisations. The film is free-standing and has that mean ε, and the sunlight is AM1.5G. The sphere is far smaller than the wavelength, and a value for a range is a mean over photon energy. The dip is the lowest clear local minimum from 390 to 750 nm, and its place is only rough.", "These are the figures of the magnetic order that is given, and can change much with that order. The plasma energy and colour can be far off if the moments are false.", "The lowest plasmon is taken as the first energy at which ε₁ rises through zero with an ε₂ under 2, or under 5 if that zero is sharp. The strongest peak of energy loss can lie far higher. Over 8 eV ε₁ often grazes zero, so the plasmon can be many eV wide, and another zero could have counted. Its energy hasn't been tested against measurement.", "The remaining notes are on the crystal's structure and ground state.", "r²SCAN puts the magnetic metals Cr, Fe and Co too low in energy beside many of their compounds, so one that has been made can seem unstable, most of all where that element is among its competing phases.", "r²SCAN can give a metal moments that are too large, or that the real one lacks, and can choose the wrong order."], "values": {"unscreened_plasma_energy_of_free_electrons_eV": 1.87, "least_unscreened_plasma_energy_over_polarisations_eV": 1.3, "polarisation_of_plasmon_and_onset": "along c", "lowest_plasmon_eV": 15.72, "interband_onset_eV": null, "reflectance_percent": {"450 nm": 39, "550 nm": 47, "633 nm": 50, "650 nm": 50}, "permittivity_at_633_nm": {"ε1": 3.9, "ε2": 19}, "dip_in_reflectance": {"wavelength_nm": 480, "reflectance_percent": 36}, "interband_ε2": {"0.5 eV": 41, "0.75 eV": 33, "1 eV": 28, "1.25 eV": 25, "1.5 eV": 21, "2 eV": 19, "3 eV": 14, "5 eV": 13}, "colour_CIELAB": {"L*": 74, "a*": 3, "b*": 9, "C*": 9}, "sunlight_absorbed_by_an_opaque_piece_percent": 50, "daylight_through_a_10_nm_film_percent": 31, "width_of_hyperbolic_range_eV": 0.0, "absorption_of_a_small_sphere_in_water_um2_per_um3": {"400 to 700 nm": 14, "700 to 1350 nm": 5.0}, "mean_interband_ε2_from_800_to_2500_nm": 29}, "structure": {"cell": {"a": 2.6, "b": 4.206, "c": 4.24}, "sites": [["Fe", "1a", 0, 0, 0], ["Ga", "1f", 0.5, 0.5, 0], ["Al", "1d", 0.5, 0, 0.5]], "relaxed_in": "r²SCAN", "starting_structure": "a calculated one from the Alexandria database"}, "ground_state": {"method": "r²SCAN", "program": "dft", "energy_above_hull_meV_per_atom": 12, "magnetic_order": "antiferromagnetic"}, "notes_on_the_results": {"notes": ["The free electrons' plasma energy is 1.87 eV (1.3 along a, 2.1 along b and 2.1 along c). The plasmon is given for light polarised along c, where the crystal conducts best. That polarisation's ε₁ first rises through zero at 0.23 eV, but with an ε₂ of 96 that is too damped to count as a plasmon. The lowest zero that is sharp, or has little loss, is the plasmon at 15.72 eV.", "Up to 8 eV, the mean ε₂ of the transitions between bands has a local peak of 17 at 4.4 eV. For light polarised along c, the ε₂ of the transitions between bands is already over 1 at 0.3 eV, the lowest energy that is looked at, so no onset is given. A clear window, in which it stays under 1 just above the plasmon, is looked for only where the plasmon lies under 5 eV.", "At 633 nm, depending on the polarisation, it reflects 45% along a, 53% along b and 52% along c, a contrast of 8 points.", "Between 0.5 and 5 eV, a small sphere of it in water absorbs with its most prominent peak at 2.44 eV, where its cross-section for each volume is 19 μm² per μm³ and ε is 0.83 + 9.3i for the polarisation that absorbs most. By 5 eV that cross-section has risen further, to 40. The sphere's plasmon needs ε₁ near −3.5 and a small ε₂.", "From 2.02 eV to 2.40 eV, ε₁ is negative for one polarisation and positive for another, and that is the widest of several such stretches. But to count as hyperbolic it has to be larger in size than ε₂ in both, and no such range is 0.05 eV wide. Within that stretch it comes nearest at 2.24 eV, where ε is 8.2 + 15i along a, −0.81 + 14i along b and −1.6 + 13i along c."]}, "run_times": {"this_property": ["r²SCAN single point with independent-particle optics (6 atoms, 400 k-points, 39 empty bands, spin-polarised): 45 min on 4 vCPUs (AMD EPYC)."]}}